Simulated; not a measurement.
{"formula": "Cs3Bi2I6Cl3", "space_group": "P-3m1", "property": "an insulator's gap by self-consistent GW, with excitons in the screening", "method": {"name": "QSGW with the vertex, starting from the crystal as relaxed in r²SCAN+rVV10", "program": "VASP 6.6.1; our DFT code", "as_run": ["QSGW with the vertex, by VASP on top of our DFT code's G₀W₀, on the structure that r²SCAN+rVV10 relaxed in our DFT code, without spin–orbit coupling or phonons. Starting from HSE06, the levels and orbitals are iterated in both G and the screening, first plainly and then with the attraction between electrons and holes in the screening."], "by_quantity": ["band gap, least direct gap: QSGW with the vertex"], "in_general": "Quasiparticle self-consistent GW, with a vertex that adds the attraction between electrons and holes to its screening, and so removes most of plain QSGW's excess. A like method missed measured gaps by 0.3 eV on average over 101 crystals (Großmann and colleagues, 2025). Spin–orbit coupling and phonons, which both narrow gaps, are left out. Our DFT code calculates the first step and VASP the further cycles. Our own scripts extrapolate the first step in plane waves and k-points, add the cycles' change, corrected for their coarse mesh, and interpolate onto denser bands.", "caveats": ["The vertex's step is from 4 k-points, with 50 filled bands and 50 empty ones. The numerical error is about ±0.28 eV, its largest part from the vertex's bands and cycles."]}, "notes": ["QSGW with the vertex, by VASP on top of our DFT code's G₀W₀, on the structure that r²SCAN+rVV10 relaxed in our DFT code, without spin–orbit coupling or phonons. Starting from HSE06, the levels and orbitals are iterated in both G and the screening, first plainly and then with the attraction between electrons and holes in the screening.", "The attraction between electrons and holes makes the electrons screen more strongly, and that is what narrows the gap."], "structure": {"cell": {"a": 8.231, "c": 9.941}, "sites": [["Cs", "1a", 0, 0, 0], ["Cs", "2d", "1/3", "2/3", 0.3148], ["Bi", "2d", "1/3", "2/3", 0.8353], ["I", "6i", 0.163, 0.837, 0.67], ["Cl", "3e", 0.5, 0, 0]], "relaxed_in": "r²SCAN+rVV10", "starting_structure": "a calculated one, made by putting other elements into a structure from the Materials Project or the Crystallography Open Database and relaxing it with the learned potential PET-OMat"}, "values": {"band_gap_by_QSGW_with_the_vertex_in_eV": 3.68, "least_direct_gap_by_QSGW_with_the_vertex_in_eV": 3.76}, "notes_on_the_results": {"notes": ["Band gap by QSGW with the vertex: 3.68 eV, indirect, from a point near k = (0.18, 0.01, 0) to Γ. At their nearest, the two edges' k-points lie 0.17 Å⁻¹ apart. The least direct gap is 3.76 eV, at Γ. Here k is in the reciprocal axes of the conventional cell.", "Between the two edge states HSE06 gives a gap of 2.61 eV, one step of GW from it gives 3.56, QSGW gives 3.96 and QSGW with the vertex gives 3.68.", "Spin–orbit coupling narrows r²SCAN's gap by 0.72 eV, which isn't included."], "on_the_method": {"uncertainty_of_the_calculation": {"band gap": "0.28 eV"}}}, "run_times": {"this_calculation": ["Our DFT code, G₀W₀@HSE06 quasiparticle energies with their ground state (14 atoms, 2×2×2 k-mesh, 1,414 bands, 100 eV screening cutoff): 50 s on 16 vCPUs (AMD EPYC).", "Our DFT code, G₀W₀@HSE06 quasiparticle energies with their ground state (14 atoms, 18 k-points, 1,414 bands, 100 eV screening cutoff): 67 s on 60 vCPUs (AMD EPYC).", "Our DFT code, G₀W₀@r²SCAN quasiparticle energies with their ground state, 2 runs (14 atoms, 1 k-point): 14 s (1,414 bands, 100 eV screening cutoff) and 54 s (1,523 bands, 105 eV screening cutoff) on 4 vCPUs (AMD EPYC).", "Our DFT code, G₀W₀@r²SCAN quasiparticle energies with their ground state (14 atoms, 1 k-point, 2,905 bands, 165 eV screening cutoff): 55 s on 16 vCPUs (AMD EPYC).", "Our DFT code, G₀W₀@r²SCAN quasiparticle energies with their ground state (14 atoms, 1 k-point, 5,650 bands, 260 eV screening cutoff): 1.9 min on 60 vCPUs (AMD EPYC).", "Our DFT code, r²SCAN+rVV10 single point with band energies (14 atoms, 18 k-points, bands at 4 k-points): 8 s on 4 vCPUs (AMD EPYC).", "Our DFT code, r²SCAN single point, 2 runs (14 atoms): 7 s (18 k-points) and 14 s (100 k-points) on 4 vCPUs (AMD EPYC).", "Our DFT code, r²SCAN single point with band energies (14 atoms, 18 k-points, bands at 50 k-points): 16 s on 16 vCPUs (Intel Xeon).", "Our DFT code, r²SCAN single point with band energies, 3 runs (14 atoms, 18 k-points): from 7 s (bands at 1 k-point) to 15 s (bands at 19 k-points) on 4 vCPUs (AMD EPYC), summing to 35 s.", "Our DFT code, r²SCAN+SOC single point with band energies (14 atoms, 18 k-points, with a search for the band edges over many further k-points): 19 s on 16 vCPUs (AMD EPYC)."]}}